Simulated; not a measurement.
{"formula": "NiSc6S4", "space_group": "Cmcm", "property": "electric field gradients and quadrupole couplings", "method": {"name": "r²SCAN", "program": "our DFT code", "known_error": "In our tests on 74 crystals, 83 quadrupole couplings of various elements lay typically 10% from the measured ones, and within 25% four times in five, though small ones can be far off."}, "notes": ["The gradients are for atoms at rest. Vzz is the tensor's principal value of largest size. A coupling is the size of eQVzz/h, for the isotope's tabulated quadrupole moment Q (Stone, IAEA, INDC(NDS)-0833, 2021). A site's number counts its element's sites in the structure's order.", "The gradient at Ni is less sure than the known error says. In our repeats of gradients over 0.3 × 10²¹ V/m² that passed our other checks, our DFT code's and VASP's sizes differed by over a quarter at 17 of 48 sites of Ni and 12 of 44 of Ir, against 4% of all others."], "caution": "Some of these results are doubtful; see the notes after them.", "structure": {"cell": {"a": 3.591, "b": 12.038, "c": 18.669}, "sites": [["Ni", "4c", 0, 0.1662, 0.25], ["Sc", "4a", 0, 0, 0], ["Sc", "4c", 0, 0.8217, 0.25], ["Sc", "8f", 0, 0.274, 0.0914], ["Sc", "8f", 0, 0.4417, 0.6675], ["S", "8f", 0, 0.0845, 0.6256], ["S", "8f", 0, 0.3591, 0.5395]], "relaxed_in": "r²SCAN", "starting_structure": "a guess, made by putting other elements into another crystal's structure, and relaxing or resizing it with learned potentials"}, "values": {"sites": {"Ni": {"Vzz_1e21_V_per_m2": -4.78, "asymmetry": 0.88, "isotope": "61Ni", "quadrupole_coupling_size_MHz": 18.7, "highest_NQR_line_MHz": 10.5}, "Sc1": {"Vzz_1e21_V_per_m2": -0.8, "asymmetry": 0.28, "Vzz_axis": "towards a neighbouring S", "isotope": "45Sc", "quadrupole_coupling_size_MHz": 4.27, "highest_NQR_line_MHz": 0.909}, "Sc2": {"Vzz_1e21_V_per_m2": 0.2, "asymmetry": 0.97, "Vzz_axis": "along a", "isotope": "45Sc", "quadrupole_coupling_size_MHz": 1.08, "highest_NQR_line_MHz": 0.209}, "Sc3": {"Vzz_1e21_V_per_m2": -0.21, "asymmetry": 0.88, "Vzz_axis": "along b", "isotope": "45Sc", "quadrupole_coupling_size_MHz": 1.12, "highest_NQR_line_MHz": 0.22}, "Sc4": {"Vzz_1e21_V_per_m2": -1.85, "asymmetry": 0.82, "Vzz_axis": "at 63° to its shortest bond (to S)", "isotope": "45Sc", "quadrupole_coupling_size_MHz": 9.83, "highest_NQR_line_MHz": 1.95}, "S1": {"Vzz_1e21_V_per_m2": -0.46, "asymmetry": 0.63, "isotope": "33S", "quadrupole_coupling_size_MHz": 0.764, "highest_NQR_line_MHz": 0.407}, "S2": {"Vzz_1e21_V_per_m2": 0.76, "asymmetry": 0.08, "isotope": "33S", "quadrupole_coupling_size_MHz": 1.28, "highest_NQR_line_MHz": 0.638}}}, "ground_state": {"method": "r²SCAN", "program": "our DFT code", "energy_above_hull_meV_per_atom": 3, "magnetic_order": "none"}, "notes_on_the_results": {"notes": ["At Sc1, a coarser mesh of k-points changes the gradient by 8%.", "At Sc2, a coarser mesh of k-points changes the gradient by 11%.", "At Sc3, a coarser mesh of k-points changes the gradient by 14%.", "At Ni, S1 and S2, a coarser mesh of k-points may change the gradient by up to a quarter, or by 0.04 × 10²¹ V/m² where it is small.", "Where the asymmetry is near 1, Vzz's sign and axis say little."]}, "run_times": {"this_property": ["Our DFT code, r²SCAN single point with electric field gradients, 2 runs (22 atoms): 22 s (216 k-points) and 45 s (540 k-points) on 16 vCPUs (AMD EPYC)."]}}